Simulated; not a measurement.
{"film": "amorphous In–Sn oxide (In:Sn = 9:1)", "defect": "an oxygen vacancy", "series": "Oxygen vacancies in amorphous In–Sn oxide (In:Sn = 9:1), from site to site", "method": "Plane-wave PAW DFT in our DFT code, at the one k-point (¼, ¼, ¼) and at the film's own fixed lattice. r²SCAN found the structures, with the middle of a smooth cutoff at 330 eV in the searches and then at 540 eV. HSE06, DD-PBE0 and HISS are single points at those structures, at 510 eV. DD-PBE0 has 1/ε∞ = 0.242 of exact exchange, by the film's calculated ε∞, and HISS is a double range-separated hybrid. An even number of electrons was relaxed without spin, and then tested for a lower magnetic state in r²SCAN, but in the hybrids only at saddles with a narrow gap. \"HSE06, relaxed\" is no single point, but has each structure converged again in HSE06. At each charge DFT relaxed starting structures about the site, and for a full shell that stayed there a learned potential proposed more. The lowest form at the site was taken, which needn't be the lowest in the cell. Where hops were searched, it then settled, step by step, into any lower minimum that it reaches with its electrons kept, either over less than 0.2 eV or, if that minimum is no hop away, by a way no higher than its lowest hop. Values are for the settled form unless they say otherwise. A vacancy lies at that O site of the perfect film which is left over when all O are matched to those by the least movement, so it can move while trapped electrons stay on some of the same metals. An ionised one often settles at another site, and its main level then includes that move. Annealing, which wasn't done, would let an ionised one find lower sites and the glass close up further about it, and so raise its levels. Where no other start held two electrons, some moved metals or an O by 1 to 3 Å to make room for them, and how fast such a form arises is unknown. A formation energy has the Fermi level at the conduction edge, counts O from ½O₂ and H from ½H₂ at rest, and has Kumagai and Oba's correction for a charge's images. A level (q/q′) is the Fermi level at which those charges tie. Levels are counted from the same method's conduction edge in the perfect cell, with its atoms at rest, so a negative one is in the gap and a positive one in the band. That edge is at Γ, from a 2×2×2 mesh. Electrons that spread over more than a quarter of the atoms are the band's, and give no value. Atoms' shares and charges, lengths and harmonic wavenumbers are r²SCAN's. A free energy adds the ideal gas and three modes for each atom that comes or goes, and no other change in the film's vibrations or edges. To see whether the glass itself had relaxed, each full shell's form was undone, with any missing O put back in the best of up to 25 holes. A form one hop away wasn't, and may include such a gain. It's the end of one of the lowest few hops, and others may end lower. A metal counts as bonded to O and to H within 2.65 and 2.45 Å for In and 2.6 and 2.35 Å for Sn. A bond to O is broken or made if it passes that by 0.15 Å on both sides. Coordinates are in Å from the O, the vacant site, the H or the middle of two H.", "film's_making": "The film is modelled by 6 cubic and periodic cells of 153 atoms, with no surface and no hydrogen of their own. They're fully oxidised (In at +3, Sn at +4), so no cation dopes them, and they have no carriers. A learned potential cooled each from a melt, at 30 K/ps from 1,900 to 700 K, at no pressure. Its cations began mixed at random, and cells so small can't show whether they would separate. 6 more of this film's cells were dropped for beginning to crystallise. r²SCAN relaxed the cells to zero pressure, though a cube keeps a shear stress, mostly of 1 to 2 GPa, and aged them: it put a vacancy (neutral, and +2) or a proton at each O, or a hydride beside each metal atom, relaxed, undid that and relaxed again, and kept forms that were over 0.04 eV lower with no O–O or metal–metal bond. A wider search can still find lower ones. A sputtered or ALD film isn't made so, and its structure may differ.", "known_errors": "A random sample of defects was repeated, across some tens of amorphous oxides of In or Sn with various other cations. At the same structures, 34 r²SCAN levels differed in VASP by 0.03 eV, and 70 formation energies by 0.05 (root mean squares; 2 and 4% of the gap). From each method's conduction edge, 136 levels lay on average 0.53 eV higher in r²SCAN than in the RPA with G₀W₀'s edge, and 0.38 higher in HSE06 (20 and 14% of G₀W₀'s gap). DD-PBE0's and HISS's differed from the RPA's by 2 and 4% of it (root mean squares), though their gaps are 19 and 23% wider. None of those was a one-electron level, or that of a hydroxyl's own search. The following tests are of the same methods in amorphous In–Ga–Zn oxides, and not in this film. At 34 sites r²SCAN's search was repeated with twice the effort and another seed. Of their 60 forms, 49 kept their energy within 0.05 eV. Seven came out lower, by up to 0.4 eV (about 30% of r²SCAN's gap), and four higher, by up to 0.75. Forms in five compositions were relaxed again in cells eight times as large, in r²SCAN at the lower cutoff and with no new search. Some bare vacancies then gave their electrons to the band, and fell by 0.4 to 1.5 eV (30% of r²SCAN's gap or more), so the small cell can hold forms that a film wouldn't. They were all three neutral ones whose filled level lay within 0.3 eV of the conduction edge, three of 13 from there to 0.7, and seven of nine at +1 within 0.6, but none of 13 deeper forms. With electrons kept at the defect, 39 levels moved by 0.05 eV (root mean square; 4% of that gap), and 81 formation energies by 0.06, but 20 others, in which more than five atoms move over 0.5 Å, by 0.18 (15%). Where the ionised vacancy barely stays at its site, how far it settles depends on the search. ", "lab_check": "Nothing that this method gives for defects in this film has been checked against measurements. Against six measured amorphous oxides with Sn or Mg, HSE06's gaps were on average 31% too narrow, and HISS's and DD-PBE0's 12 and 15% off (root mean squares). What follows is of the same method in oxides of In, Ga and Zn alone. We found no measured thermodynamic level or formation energy of this defect in an amorphous film, so those and their trends with composition are unchecked. In crystalline ZnO, each method makes the vacancy deep, with no stable +1 charge, as is observed. Its filled level's depth there was 32% (1.0 eV) less than its absorption peak's energy in HSE06, which misses our bar of 0.8 eV, and 9 to 11% less in DD-PBE0 and HISS. With no bar set, 53 neutral vacancies' filled levels in amorphous InGaZnO₄ were compared with the mean optical depths of states in two sorts of transistor, which were put down to vacancies only by comparison with DFT. On average HSE06's were 17 and 31% too shallow, DD-PBE0's 36 and 13% too deep, and HISS's within 15%. HSE06's gap of amorphous InGaZnO₄ is 21% under measured ones, and DD-PBE0's and HISS's are 8 to 9% over.", "cell": {"atoms": "In54 Sn6 O93", "side_Å": 12.64, "film's_density_g/cm³": 6.94}, "site": "cell 6, site 138 (In3Sn), an O that was chosen at random, apart from its cell's others", "that_O_in_the_perfect_film": {"its_metals_(and_how_many_O_each_has)": "Sn at 2.14 Å (6 O), In at 2.17 Å (5 O), In at 2.20 Å (6 O), In at 2.21 Å (6 O)", "Bader_charge_e": -1.29, "electron's_potential_energy_over_the_mean_at_O_eV": -0.48, "atoms_within_3.5_Å_xyz": "O 0.00 0.00 0.00; Sn -2.05 0.01 0.62; In 0.64 1.91 0.82; In 1.26 -1.80 -0.16; In -0.33 -0.08 -2.19; O -2.19 0.79 -1.29; O -1.55 1.85 1.36; O 1.81 -0.88 -2.10; O -0.49 -2.24 -1.85; O 2.61 -0.86 1.07; O -0.19 -2.70 1.22; O -2.61 -1.85 0.16; O 1.08 1.14 2.81; O -0.07 3.23 -0.70; O -1.87 -0.58 2.82"}, "cell's_gap_eV": {"r²SCAN": 0.89, "HSE06": 1.84, "DD-PBE0": 2.45, "HISS": 2.77, "HSE06, relaxed": 1.92}, "calculated_static_permittivity_in_the_correction": 17.5, "charges": [{"charge": "+2", "starting_structures": "27, of which 3 went to another place or bonding", "film's_change": {"furthest_move": "In by 1.34 Å", "move_over_0.5_Å": "9 In and 10 O", "bonds_broken": "13 In–O and 1 Sn–O", "bonds_made": "13 In–O"}, "atoms_within_3.5_Å_xyz": "O -1.62 0.80 -1.10; In -0.13 -0.14 -2.27; Sn -2.18 0.05 0.70; O 2.15 -0.68 0.54; In 1.49 -2.27 -0.51; O -1.57 1.88 1.47; O -0.08 -2.64 1.15; O -0.25 -2.24 -1.84; O -2.49 -1.77 -0.08; O 1.91 -0.78 -2.29; In 0.52 2.72 1.57; O -2.06 -0.74 2.60; O 1.35 1.22 2.88", "formation_energy_eV": {"r²SCAN": 2.49, "HSE06": 2.68, "DD-PBE0": 3.22, "HISS": 3.92, "HSE06, relaxed": 2.74}, "of_which_the_images'_correction_in_r²SCAN_eV": 0.2, "a_lower_form_one_hop_away": {"hop": "the vacancy moves", "barrier_in_r²SCAN_eV": 0.67, "formation_energy_eV": {"r²SCAN": 1.48, "HSE06": 1.54, "DD-PBE0": 2.09, "HISS": 2.67, "HSE06, relaxed": 1.6}}}, {"charge": "+1", "starting_structures": "3, of which 3 gave electrons to the conduction band", "no_form": "r²SCAN found none here, and the hybrids weren't tried."}, {"charge": "0", "starting_structures": "72, of which 51 gave electrons to the conduction band and 7 went to another place or bonding", "trapped_electrons": {"of_the_highest_filled_level": "In with 3 O has 20% (and gains 0.80 e), In with 4 O has 10% (and gains 0.30 e)", "closest_of_those_metals": "In–In at 2.98 Å, against 3.88 in the perfect film"}, "film's_change": {"furthest_move": "In by 0.86 Å", "move_over_0.5_Å": "1 In and 1 O", "bonds_broken": "3 In–O", "bonds_made": "2 In–O"}, "atoms_within_3.5_Å_xyz": "In 0.98 -1.02 0.11; In 0.67 1.88 0.74; Sn -2.22 0.03 0.64; O -2.01 0.50 -1.33; In -0.31 -0.22 -2.46; O -1.54 1.81 1.30; O 1.77 -0.83 -2.01; O -0.03 -2.61 1.11; O -0.58 -2.26 -1.93; O 2.71 -1.00 1.16; O -0.08 3.09 -0.79; O 1.09 1.12 2.78; O -2.63 -1.92 0.43; O -1.93 -0.58 2.85", "trapped_electrons'_Kohn–Sham_level_eV": {"r²SCAN": -0.56, "HSE06": -1.09, "DD-PBE0": -1.68, "HISS": -1.65, "HSE06, relaxed": -1.15}, "formation_energy_eV": {"r²SCAN": 4.76, "HSE06": 4.43, "DD-PBE0": 4.45, "HISS": 4.92, "HSE06, relaxed": 4.42}}], "level_(+2/0)_from_the_conduction_edge_eV": {"r²SCAN": 1.14, "HSE06": 0.88, "DD-PBE0": 0.61, "HISS": 0.5, "HSE06, relaxed": 0.84}, "that_level_with_the_lower_forms_one_hop_away_eV": {"r²SCAN": 1.64, "HSE06": 1.45, "DD-PBE0": 1.18, "HISS": 1.12, "HSE06, relaxed": 1.41}, "stable_charge_at_the_conduction_edge,_before_any_hop": {"r²SCAN": "+2", "HSE06": "+2", "DD-PBE0": "+2", "HISS": "+2", "HSE06, relaxed": "+2"}, "those_methods_agree_on_it": true, "notes": ["At charge +2, the film doesn't go back once the defect is undone, but in r²SCAN stays 0.29 eV over where it began.", "At charge 0, r²SCAN's search found a way under 0.2 eV high on which it gives electrons to the conduction band.", "At charge 0, the first starts gave no form, so further ones moved metals or an O by 1 to 3 Å, and how fast this one arises is unknown.", "At charge 0, a start in which the vacancy went to another site lay 2.0 eV lower in the search."], "note_on_the_runs": "A run of rough relaxations has up to four, with the time of all and the steps of the longest.", "run_times": ["rough r²SCAN relaxations of a search, in our DFT code, 40 runs (152 to 153 atoms): 67 to 1,470 s each on 4 vCPUs (AMD EPYC, Intel Xeon).", "relaxations with a learned potential, and not DFT, 2 runs (152 atoms): 6 to 7 s each on one shared H100.", "r²SCAN relaxation and single point, in our DFT code, 4 runs (152 to 153 atoms): 204 to 596 s each on 8 vCPUs (AMD EPYC, Intel Xeon).", "single points in HSE06, DD-PBE0, HISS, with the search for lower states, in our DFT code, 3 runs (152 to 153 atoms): 39 to 67 s each on one H100.", "HSE06 relaxation and single point, in our DFT code, 3 runs (152 to 153 atoms): 20 to 36 s each on one H100.", "the molecule O₂ in each method, in our DFT code (2 atoms): 290 s on 8 vCPUs (AMD EPYC).", "r²SCAN force constants by finite differences, in our DFT code (153 atoms): 478 s on 8 vCPUs (Intel Xeon).", "single points in r²SCAN, HSE06, DD-PBE0, HISS, with the search for lower states, in our DFT code (153 atoms): 100 s on one H100.", "single points in HSE06, with the search for lower states, in our DFT code (153 atoms): 40 s on one H100."]}